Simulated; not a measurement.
{"formula": "Zn4InGaO7", "space_group": "P6_3/mmc", "property": "core-level shift in X-ray photoemission", "of": {"line": "Ga 2p", "reference": "gallium, in space group 64"}, "method": {"name": "r²SCAN without spin–orbit coupling, with a core electron taken out of one atom in a supercell of 234 atoms, and the valence electrons relaxed (ΔSCF). Our own script subtracts the reference crystal's result", "program": "VASP 6.6.1, with our DFT code and pydefect 0.10.1 for a charged supercell's images", "known_error": "In our tests on 16 lines of oxides with a gap, 11 shifts were 0.4 to 1.5 eV above the measured ones, by 1.1 on average, and the others, which were Ti's and those of the narrow-gap Bi₂O₂Se, were up to 0.8 below them."}, "notes": ["The hole leaves the supercell charged. The screening part includes a correction of +0.03 eV for its periodic images, with the electrons' permittivity of 4.1 to 4.2 that our DFT code gives in r²SCAN.", "Counted from the valence band's top, as the known error's measurements of such crystals are too, a shift tells as much of that top as of the atom's charge. Counted from the Fermi level, as most spectra are, the line would lie higher by up to that top's real distance from the conduction band. The top is r²SCAN's, whose error differs between kinds of state, so a small shift between two crystals with unlike tops may be the functional's.", "A positive shift is a higher binding energy than the reference's. The initial-state part is from the level's depth in the ground state, and the screening part is positive where the hole is screened less well than in the reference. Satellites, vibrations and surfaces are left out.", "The level's depth is from the crystal's own cell, and the screening part from two runs of the supercell with the same settings, with the hole and without. There the hole's atom is a species of its own, and the others may have softer PAW files.", "The reference was calculated at its measured structure.", "The remaining notes are on the crystal's structure and ground state.", "The gap of an oxide of Zn, Cd, In or tetravalent Sn in r²SCAN is often half the real one."], "structure": {"cell": {"a": 3.279, "c": 32.833}, "sites": [["Zn", "4e", 0, 0, 0.1713], ["Zn", "4f", "1/3", "2/3", 0.0928], ["In", "2a", 0, 0, 0], ["Ga", "2c", "1/3", "2/3", 0.25], ["O", "2b", 0, 0, 0.25], ["O", "4e", 0, 0, 0.1114], ["O", "4f", "1/3", "2/3", 0.0331], ["O", "4f", "1/3", "2/3", 0.19]], "relaxed_in": "r²SCAN", "starting_structure": "a calculated one from the Materials Project"}, "values": {"binding_energy_from_the_valence_band_top_eV": 1116.25, "binding_energy_shift_eV": -0.15, "initial_state_part_eV": -2.22, "screening_part_eV": 2.07, "counted_from": "the valence band's top", "reference_counted_from": "the Fermi level"}, "ground_state": {"method": "r²SCAN", "program": "our DFT code", "energy_above_hull_meV_per_atom": 13, "magnetic_order": "none"}, "run_times": {"this_property": ["Our DFT code, r²SCAN DFPT permittivity and Born charges with their ground state (26 atoms, 81 k-points, further k-points of its own for the field's response): 1.8 min on 16 vCPUs (AMD EPYC).", "pydefect, image-charge correction: 2 s on 4 vCPUs (AMD EPYC).", "Its runs, timed or not, include those on its reference."]}}